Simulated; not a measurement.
{"formula": "Ti6RhAl2", "space_group": "P-62m", "property": "plasma frequency and Fermi velocity", "method": {"name": "r²SCAN", "program": "The DFT code and BoltzTraP2 26.3.1", "known_error": "In our tests on 28 metals, its plasma frequencies missed the measured ones by 13% in the median and were mostly too high, most of all in the magnets Fe and FeSn, at 1.7 and 2.6 times the measured."}, "notes": ["BoltzTraP2 interpolated the bands from 2130 irreducible k-points. The sums over the Fermi surface are at 300 K, without spin–orbit coupling. The plasma frequency is Drude's, unscreened. All electrons are taken to have one mean free path λ, which isn't calculated. Correlations that make electrons heavier are left out.", "These are the figures of the magnetic order that is given, and can change much with that order."], "caution": "The crystal's structure or ground state is in some doubt; see the notes after the results.", "values": {"plasma_frequency_eV": 2.03, "rms_fermi_velocity_1e5_m_per_s": 1.66, "resistivity_times_mean_free_path_1e-16_ohm_m2": 22.1, "lowest_plasma_frequency_eV": 1.59, "highest_plasma_frequency_eV": 2.71, "resistivity_times_mean_free_path_along_best_axis_1e-16_ohm_m2": 14.5, "resistivity_times_mean_free_path_along_worst_axis_1e-16_ohm_m2": 30.1}, "structure": {"cell": {"a": 7.539, "c": 3.047}, "sites": [["Ti", "3f", 0.3955, 0, 0], ["Ti", "3g", 0.7321, 0, 0.5], ["Rh", "1a", 0, 0, 0], ["Al", "2d", "1/3", "2/3", 0.5]], "relaxed_in": "r²SCAN", "starting_structure": "a calculated one from the Alexandria database"}, "ground_state": {"method": "r²SCAN", "program": "dft", "energy_above_hull_meV_per_atom": 67, "magnetic_order": "antiferromagnetic"}, "notes_on_the_results": {"notes": ["The plasma frequency is 1.59 eV in the ab plane and 2.71 along c, with a root mean square of 2.03. On their own k-mesh, these sums have 0.95 states per eV and atom at the Fermi level.", "The resistivity times λ is 30.1 × 10⁻¹⁶ Ω m² in the ab plane and 14.5 along c, with a harmonic mean of 22.1.", "The remaining notes are on the crystal's structure and ground state.", "Only some starts reach its moments, and DFT often gives such a metal moments that the real one lacks, so this one's may not be real.", "In its magnetic order, a distortion shifts atoms by up to 0.01 Å, which is averaged out in the structure that is given."]}, "run_times": {"this_property": ["r²SCAN single point with band energies, 14 runs (18 atoms, 392 k-points, spin-polarised): from 66 s (bands at 52 k-points) to 2.7 min (bands at 426 k-points) on 16 vCPUs, summing to 30 min.", "BoltzTraP2, band interpolation and Boltzmann transport, 5 runs (18 atoms, 26 bands): from 5 s (52 irreducible k-points) to 34 s (2,130 irreducible k-points) on 4 vCPUs (AMD EPYC), summing to 65 s.", "Together these used 8.0 vCPU-hours."]}}